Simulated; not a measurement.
{"formula": "WO3", "space_group": "R-3c", "property": "surface energy and band edges", "of": {"face": "(1 0 -1 1)", "termination": "half a plane of O, with half a plane of O at 0.28 Å, half a plane of O at 0.56 Å and W at 1.35 Å beneath it as cut"}, "method": {"name": "r²SCAN on a slab", "program": "dft"}, "notes": ["The cut isn't flat, but goes round some atoms.", "The cut breaks 12.3 W–O (1.90 Å) bonds per nm², for the two new faces together.", "The slab is bare and stoichiometric. A learned potential (PET-OMat) chose its cut and starting positions, from which r²SCAN relaxed it.", "The values leave out spin–orbit coupling.", "The remaining notes are on the crystal's structure and ground state.", "The gap in r²SCAN is typically 20 to 30% too narrow, by our tests.", "With spin–orbit coupling a gap in r²SCAN is usually too narrow, so it needn't be nearer the real one than the gap without."], "caution": "Some of these results are doubtful; see the notes after them.", "structure": {"cell": {"a": 5.245, "c": 13.153}, "sites": [["W", "6b", 0, 0, 0], ["O", "18e", 0.4353, 0, 0.25]], "relaxed_in": "r²SCAN", "starting_structure": "a calculated one from the Open Quantum Materials Database", "slab": {"atoms": 48, "thickness_A": 12.9, "surface_cell": {"a": 5.25, "b": 9.28, "gamma": 90.0}}}, "values": {"surface_energy_J_per_m2": null, "ionisation_energy_eV": null, "electron_affinity_eV": null}, "ground_state": {"method": "r²SCAN", "program": "dft", "energy_above_hull_meV_per_atom": 40, "magnetic_order": "none"}, "notes_on_the_results": {"notes": ["More than 3.5 Å below the face, neighbouring atoms move 0.7 Å against each other as the slab relaxes, so it may no longer be a piece of this crystal. So its figures are unreliable, and none is given as a value.", "The remaining notes are on the crystal's structure and ground state.", "The crystal lies 40 meV per atom above another structure of this formula, a measured one (COD 2106293) in space group P-1."], "on_the_method": {"known_error": "None applies, since it gives no value."}}, "run_times": {"this_property": ["The learned potential PET-OMat, first guess at the structure, which DFT may not use (8 atoms): 9 s on 4 vCPUs (Intel Xeon).", "The learned potential PET-OMat, screening and relaxations of candidate slabs, 4 runs (at most 128 atoms): from 1.9 min (1 face) to 20 min (12 faces) on 16 vCPUs, summing to 28 min.", "r²SCAN single point, 9 runs (cell with vacuum): from 7 s (56 atoms, 4 k-points) to 3.5 min (80 atoms, 48 k-points) on 16 vCPUs, summing to 6.8 min.", "r²SCAN single point, 7 runs: from 6 s (8 atoms, 135 k-points) to 63 s (8 atoms, 1,872 k-points) on 4 vCPUs (AMD EPYC), summing to 2.7 min.", "r²SCAN relaxation in a fixed cell, 7 runs (cell with vacuum): from 16 s (32 atoms, 12 k-points, 9 steps) to 80 s (48 atoms, 8 k-points, 12 steps) on 16 vCPUs, summing to 5.0 min.", "r²SCAN single point with band energies, 3 runs (cell with vacuum): from 45 s (80 atoms, 12 k-points, bands at 18 k-points) to 51 s (48 atoms, 12 k-points, bands at 29 k-points) on 16 vCPUs (AMD EPYC), summing to 2.4 min.", "r²SCAN single point with band energies, 2 runs (8 atoms, bands at 1 k-point): 5 s (5×5×5 k-mesh) and 5 s (4×4×4 k-mesh) on 4 vCPUs (AMD EPYC).", "HSE06 single point with band energies (8 atoms, 5×5×5 k-mesh, bands at 1 k-point): 8 s on 16 vCPUs (AMD EPYC).", "HSE06 single point, 3 runs (cell with vacuum): from 43 s (32 atoms, 6 k-points) to 2.2 min (48 atoms, 6 k-points) on 16 vCPUs (Intel Xeon), summing to 4.2 min.", "Together these used 13 vCPU-hours.", "These runs were for 4 cuts of its faces together."]}}